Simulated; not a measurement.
{"formula": "Y3NiZn3Ge2", "space_group": "P-62m", "property": "Bader charges", "method": {"name": "r²SCAN, with Bader's analysis of the density", "program": "our DFT code", "known_error": "In our tests on over 100 crystals, our DFT code's and VASP's mean charges of an element differed by 0.01 e in the median, and by about 0.3 e at most, in perchlorates, where our DFT code's match a calculation with all the electrons."}, "notes": ["A Bader charge is not an oxidation state: in a salt it's usually smaller, and in an alloy it also counts how the atoms share the space.", "Our own script averages the atoms' charges, and gives any maximum of the density on a bond between two like atoms of a non-metal or metalloid to those atoms.", "Electrons between the atoms, as in an electride, count as an atom's unless the density has a maximum there."], "values": {"mean_charges_e": {"Y": 1.61, "Ni": -1.03, "Zn": -0.22, "Ge": -1.57}, "mean_basin_volumes_Å3": {"Y": 15.7, "Ni": 18.5, "Zn": 17.3, "Ge": 26.3}}, "structure": {"cell": {"a": 6.829, "c": 4.211}, "sites": [["Y", "3f", 0.403, 0, 0], ["Ni", "1a", 0, 0, 0], ["Zn", "3g", 0.7729, 0, 0.5], ["Ge", "2d", "1/3", "2/3", 0.5]], "relaxed_in": "r²SCAN", "starting_structure": "a calculated one, made by putting other elements into a structure from the Materials Project or the Crystallography Open Database and relaxing it with the learned potential PET-OMat"}, "ground_state": {"method": "r²SCAN", "program": "our DFT code", "energy_above_hull_meV_per_atom": 0, "magnetic_order": "none"}, "run_times": {"this_property": ["Our DFT code, r²SCAN single point with Bader charges (9 atoms, 768 k-points): 39 s on 4 vCPUs (AMD EPYC)."]}}